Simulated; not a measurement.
{"formula": "Y2CO", "space_group": "R-3m", "property": "electric field gradients and quadrupole couplings", "method": {"name": "r²SCAN", "program": "dft", "known_error": "In our tests on 74 crystals, 83 quadrupole couplings of various elements lay typically 10% from the measured ones, and within 25% four times in five, though small ones can be far off."}, "notes": ["The gradients are for atoms at rest. Vzz is the tensor's principal value of largest size. A coupling is the size of eQVzz/h, for the isotope's tabulated quadrupole moment Q (Stone, IAEA, INDC(NDS)-0833, 2021)."], "caution": "Some of these results are doubtful; see the notes after them.", "values": {"sites": {"Y": {"Vzz_1e21_V_per_m2": 2.78, "asymmetry": 0.0}, "C": {"Vzz_1e21_V_per_m2": 0.44, "asymmetry": 0.0}, "O": {"Vzz_1e21_V_per_m2": -1.51, "asymmetry": 0.0, "Vzz_axis": "along c", "isotope": "17O", "quadrupole_coupling_size_MHz": 0.933, "highest_NQR_line_MHz": 0.28}}}, "structure": {"cell": {"a": 3.523, "c": 17.115}, "sites": [["Y", "6c", 0, 0, 0.2529], ["C", "3a", 0, 0, 0], ["O", "3b", 0, 0, 0.5]], "relaxed_in": "r²SCAN", "starting_structure": "a calculated one, made by putting other elements into a structure from the Materials Project or the Crystallography Open Database and relaxing it with the learned potential PET-OMat"}, "ground_state": {"method": "r²SCAN", "program": "dft", "energy_above_hull_meV_per_atom": 8, "magnetic_order": "none"}, "notes_on_the_results": {"notes": ["By Löwdin's projections, O's p orbital along the axis of Vzz holds 1.68 electrons, and the two across it 1.67 each on average. These counts move charge from anions to cations, so they compare only between sites with like neighbours, and to about 0.03 electron. In our tests an imbalance of under 0.2 electron followed the gradient poorly.", "At Y and C, a coarser mesh of k-points may change the gradient by up to a quarter, or by 0.04 × 10²¹ V/m² where it is small.", "The remaining notes are on the crystal's structure and ground state.", "The crystal lies 8 meV per atom above another structure of this formula, one from Alexandria in space group C2/c.", "The ground state's bands, in r²SCAN, touch or overlap only slightly, and that functional can close a real gap."]}, "run_times": {"this_property": ["r²SCAN single point with electric field gradients (4 atoms, 16,384 k-points): 14 s on 16 vCPUs (AMD EPYC).", "r²SCAN single point with electric field gradients (4 atoms, 6,912 k-points): 20 s on 4 vCPUs (AMD EPYC).", "r²SCAN single point (4 atoms, 4,000 k-points): 22 s on 4 vCPUs (AMD EPYC).", "Together these used 6.5 vCPU-minutes."]}}